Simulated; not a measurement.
{"formula": "CrNiP", "space_group": "P-62m", "property": "optical response and colour of a metal", "method": {"name": "r²SCAN", "program": "dft", "known_error": "In our tests on 21 metals, its reflectance near 633 nm missed the measured one by 4 percentage points in the median, but by 19 to 28 in copper, TiN and AuAl₂, and in an earlier test by 38 in VN."}, "notes": ["The spectrum is that of independent particles, without local fields or spin–orbit coupling. The free electrons' damping isn't calculated, but taken as 0.1 eV. The transitions between bands are smeared by 0.1 eV, and their lifetimes, which would smooth peaks and dips, are left out.", "A reflectance is a flat surface's at normal incidence, and the colour is that of its mirror reflection in daylight. They and ε are means over polarisations. The film is free-standing and has that mean ε, and the sunlight is AM1.5G. The sphere is far smaller than the wavelength, and a value for a range is a mean over photon energy.", "These are the figures of the magnetic order that is given, and can change much with that order. The plasma energy and colour can be far off if the moments are false.", "The lowest plasmon is taken as the first energy at which ε₁ rises through zero with an ε₂ under 2, or under 5 if that zero is sharp. The strongest peak of energy loss can lie far higher. Over 8 eV ε₁ often grazes zero, so the plasmon can be many eV wide, and another zero could have counted. Its energy hasn't been tested against measurement.", "The remaining notes are on the crystal's structure and ground state.", "A real form can lie above another if it is made at high pressure or temperature. DFT can also misrank two forms, as r²SCAN puts rutile above anatase, and hcp Co above bcc.", "r²SCAN puts the magnetic metals Cr, Fe and Co too low in energy beside many of their compounds, so one that has been made can seem unstable, most of all where that element is among its competing phases.", "r²SCAN can give a metal moments that are too large, or that the real one lacks, and can choose the wrong order.", "r²SCAN's large moments on Cr made several metals' volumes over 5% too large in our tests."], "caution": "The crystal's structure or ground state is in some doubt; see the notes after the results.", "structure": {"cell": {"a": 5.953, "c": 3.502}, "sites": [["Cr", "3f", 0.4033, 0, 0], ["Ni", "3g", 0.7441, 0, 0.5], ["P", "1a", 0, 0, 0], ["P", "2d", "1/3", "2/3", 0.5]], "relaxed_in": "r²SCAN", "starting_structure": "a calculated one from the Materials Project"}, "values": {"unscreened_plasma_energy_of_free_electrons_eV": 1.87, "polarisation_of_plasmon_and_onset": "none, as they are those of the mean ε", "lowest_plasmon_eV": 21.96, "interband_onset_eV": null, "reflectance_percent": {"450 nm": 43, "550 nm": 48, "633 nm": 49, "650 nm": 49}, "permittivity_at_633_nm": {"ε1": 3.6, "ε2": 18}, "interband_ε2": {"0.5 eV": 35, "0.75 eV": 31, "1 eV": 30, "1.25 eV": 31, "1.5 eV": 25, "2 eV": 17, "3 eV": 14, "5 eV": 7.7}, "colour_CIELAB": {"L*": 74, "a*": -1, "b*": 4, "C*": 4}, "sunlight_absorbed_by_an_opaque_piece_percent": 49, "daylight_through_a_10_nm_film_percent": 27, "width_of_hyperbolic_range_eV": 0.0, "absorption_of_a_small_sphere_in_water_um2_per_um3": {"400 to 700 nm": 14, "700 to 1350 nm": 4.6}, "mean_interband_ε2_from_800_to_2500_nm": 30}, "ground_state": {"method": "r²SCAN", "program": "dft", "energy_above_hull_meV_per_atom": 19, "magnetic_order": "ferromagnetic"}, "notes_on_the_results": {"notes": ["The free electrons' plasma energy is 1.87 eV (1.8 across c and 1.9 along c). The mean ε₁ first rises through zero at 0.23 eV, but with an ε₂ of 50 that is too damped to count as a plasmon. The lowest zero that is sharp, or has little loss, is the plasmon at 21.96 eV.", "Up to 8 eV, the mean ε₂ of the transitions between bands has local peaks of 36 at 0.5 eV and 9.2 at 6.6 eV. It is already over 1 at 0.3 eV, the lowest energy that is looked at, so no onset is given. A clear window, in which it stays under 1 just above the plasmon, is looked for only where the plasmon lies under 5 eV.", "At 633 nm, depending on the polarisation, it reflects 50% across c and 46% along c, a contrast of 4 points.", "The absorption of a small sphere of it in water has no strong, clear peak between 0.5 and 5 eV, but rises to 43 μm² per μm³ by 5 eV. The sphere's plasmon needs ε₁ near −3.5 and a small ε₂.", "From 7.40 eV to 8 eV, the highest that is looked at, ε₁ is negative for one polarisation and positive for another, and that is the widest of several such stretches. But to count as hyperbolic it has to be larger in size than ε₂ in both, and no such range is 0.05 eV wide. Within that stretch it comes nearest at 7.97 eV, where ε is 0.46 + 6.3i across c and −0.45 + 5.5i along c.", "The remaining notes are on the crystal's structure and ground state.", "The crystal lies 19 meV per atom above another structure of this formula, one from the Materials Project in space group Pnma."]}, "run_times": {"this_property": ["r²SCAN single point with independent-particle optics (9 atoms, 1,134 k-points, 66 empty bands, spin-polarised): 33 min on 4 vCPUs (AMD EPYC)."]}}